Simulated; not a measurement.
{"formula": "NpRh3", "space_group": "Pm-3m", "property": "orbital make-up of the electronic states", "method": {"name": "r²SCAN, with Löwdin's projections of the states", "program": "our DFT code", "known_error": "In our tests on 61 crystals, our DFT code and VASP agreed within 0.05 eV on a centre and 1 point on a share nine times in ten, but another choice of orbitals often changes a share by 10 to 60% of itself, and typically moves a centre by 0.1 eV, or by 0.3 for an early metal's d and 0.7 for a metal's p."}, "notes": ["Our DFT code projects the states on free atoms' orbitals, made orthogonal by Löwdin's method, and our own script averages over energy, so counts and shares are approximate.", "A shell's centre is the mean energy of the middle 80% of its filled states, over all its element's atoms, and its marks are the means around their 10% and 90% points. Its count includes its share of the bonds, so a formally empty shell has one too.", "Energies are from the Fermi level, and states are counted down to −12 eV, or −17 for Np 6d. A shell may have gaps between its marks, so its centre is a mean and needn't be a level. Weight in a distant band can pull a mark far out, and the centre too.", "In reality the 5f states of Np are much changed by spin–orbit coupling and by correlation, which are left out, so their figures are only a rough guide.", "Densities of states are of both spins, and are converged to about 5%, except beside narrow peaks and in dips. Those at the Fermi level are averaged over about 0.1 eV, so beside a steep edge they take in its tail.", "The rest of the states lies in shells that aren't named, such as most elements' outer s, or in no orbital, as between the atoms. Most metals' empty p shells aren't projected on, so their neighbours' counts and shares take in part of that weight.", "The d shell of Np is wide enough to take in part of the neighbours' states, so its weight in the filled states and at the Fermi level can be too high.", "The remaining notes are on the crystal's structure and ground state.", "A partly filled 5f shell has several states in r²SCAN, and a calculation can end in one that is up to 0.1 eV per atom above the lowest, with another gap and another ranking of the magnetic orders. In our tests, r²SCAN's volumes for metals with moments on uranium, plutonium or americium ran from 6% too small to 15% too large.", "The ground state's moments on neptunium are the spins alone, without the orbital moments that spin–orbit coupling brings. The real moments on neptunium, and their order, may be quite different, and in many such metals they vanish.", "DFT can miss strong correlation in the 5f bands of neptunium, so the real states at the Fermi level may be quite different.", "r²SCAN can give a metal moments that are too large, or that the real one lacks, and can choose the wrong order."], "caution": "The crystal's structure or ground state is in some doubt; see the notes after the results.", "structure": {"cell": {"a": 4.02}, "sites": [["Np", "1a", 0, 0, 0], ["Rh", "3c", 0, 0.5, 0.5]], "relaxed_in": "r²SCAN", "starting_structure": "a measured one from the Crystallography Open Database"}, "values": {"filled_shells": {"Np 6d": {"electrons_per_atom": 2.8, "centre_eV": -3.21, "lower_mark_eV": -4.9, "upper_mark_eV": -0.9}, "Np 5f": {"electrons_per_atom": 3.9, "centre_eV": -1.1, "lower_mark_eV": -3.1, "upper_mark_eV": -0.2}, "Rh 4d": {"electrons_per_atom": 8.1, "centre_eV": -2.65, "lower_mark_eV": -4.5, "upper_mark_eV": -0.9}}, "mean_states_per_eV_per_atom_in_ranges_from_the_fermi_level": {"−1.5 to 0 eV": 1.39, "−0.3 to 0 eV": 1.2, "0 to 0.3 eV": 1.17, "0 to 1.5 eV": 1.05}, "shares_at_the_fermi_level_percent": {"Rh 4d": 56, "Np 5f": 26, "Np 6d": 9, "the rest": 9}}, "ground_state": {"method": "r²SCAN", "program": "our DFT code", "energy_above_hull_meV_per_atom": 0, "magnetic_order": "antiferromagnetic"}, "notes_on_the_results": {"notes": ["Within 1.5 eV of the Fermi level the density of states, per eV and atom and averaged over about 0.1 eV, is highest (1.78) at −0.40 eV. It stays above half of that from −2.73 to +0.38 eV, which reaches beyond those 1.5 eV. Within 1.5 eV of the Fermi level it is lowest (0.57) at +0.60 eV.", "The remaining notes are on the crystal's structure and ground state.", "In its magnetic order, a distortion strains the crystal by up to 0.3%, which is averaged out in the structure that is given."]}, "run_times": {"this_property": ["Our DFT code, r²SCAN single point with density of states (8 atoms, 324 k-points, 2,304-point k-mesh for the density of states, spin-polarised): 48 s on 16 vCPUs (AMD EPYC)."]}}